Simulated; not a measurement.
{"what": "Modifying a surface, as before an etch: N replaced by 3 Br, on bare GaN(10-10)", "coverage": "4 exchanges in the cell, which is 4.1 per nm², or 2/3 for each (1×1) cell of the unreconstructed face", "series": "The coverage changes, through 1, 2, 3 and 4 in the cell.", "method": "Plane-wave PAW DFT in our DFT code, with a smooth cutoff centred on 570 eV, a Γ-centred 2×2 mesh, a dipole correction, and Gaussian smearing of 0.02 eV, extrapolated to zero. Slabs and gases were relaxed in r²SCAN+rVV10. RPBE, rev-vdW-DF2 and HSE06 are single points on the r²SCAN+rVV10 structures and lattice, and of those only rev-vdW-DF2 has dispersion. The cell keeps the untreated lattice, so a modified layer can be strained. Energies have no zero-point, thermal or spin–orbit terms, and none is a barrier. Each slab's energy had a search for lower electronic states, spin-polarised ones included (a lighter one in HSE06). Each gas is the lowest of a few shapes, in each functional's own lowest spin, which needn't be the measured ground state.", "starting_surface": "Ga₄₈N₄₈, over 98.6 Å². The slab was cut from the bulk crystal, with 4 bilayers and a bare, relaxed back. The lowest 2 are held.", "search": "Basin hopping with short anneals, on the learned potentials PET-MAD-XS and PET-MAD-S (1.6), which have no spin, tried 13,315 structures, with the added atoms on the surface, in its bonds and beneath it. From the lowest, 400 more were tried on another learned potential. In at least one round the lowest there didn't count, as part of its layer had come off or stood too high. The lowest structures on like materials and with other added elements were also tried here, first on a learned potential. The surface's own atoms could move, but none was added or lost beyond the exchange, which fixes only the net composition. A structure didn't count if a molecule had come off, if two like added atoms had bonded, if one lay among the held atoms, or if it stood over 6 Å above the starting top. As that limit had refused lower structures here, a last search of 3,730 more, and then on the other potential, allowed 9 Å. DFT calculated 26 of them and relaxed 14, with PET-MAD-S choosing the optimiser's steps. The lowest in this cell needn't be the real surface's form, nor one that it can reach.", "known_errors": "This surface's values haven't been checked against measurements. On elemental metals, r²SCAN+rVV10 overbound 14 measured adatoms by a mean 12% of their bonds (0.41 eV), and RPBE erred by 5%. Against nine measured enthalpies of reactions among main-group gases, the bare electronic energies were off by a mean 2% (0.16 eV) in r²SCAN+rVV10, 8% in RPBE, 5% in rev-vdW-DF2 and 2% in HSE06. Against four of tungsten's fluorides, which also lack spin–orbit coupling, r²SCAN+rVV10 overbound by a mean 7% (0.9 eV). Removal energies haven't been checked against measurements, and aren't etch rates. They can jump by several eV between coverages, with how well the hole heals. Of about 1,600 whose remaining atoms another calculation also reached, a fifth were over 10% lower with the rest in its lowest known form. RPBE's removal energies can be far below the others'. In one test each on Si, TiN and HfO₂, relaxing the slabs in RPBE at its own volume raised them by 1, 5 and 19% (up to 0.65 eV), which closed under a fifth of that difference. A second search, twice as hard and from another seed, ended over 0.05 eV a cell above or below the first in 3 of 78 plain overlayers, and in 33 of 76 rebuilt layers. Those 33 differed by a median 3% of the mean reaction energy (0.04 eV), and four by over 10%. On the same structures and one k-point, VASP differed from our DFT code by a mean 0.7% in both 173 reaction energies (0.01 eV) and 100 removal energies (0.03 eV). Lower structures can still have been missed. A rebuilt layer's shift of levels depends on the structure that its search ended in, which all the methods share. In 76 such layers a second search moved it by a mean 22% (0.24 eV) in r²SCAN+rVV10, and by up to 2 eV, with a change of sign. It moved 78 plain overlayers' shifts by a mean 4%, and seven of those by 0.05 to 0.5 eV.", "lowest_structure_in_r²SCAN+rVV10": "Back bonds broken in the cell, besides those of the atoms that were exchanged: 2. Added atoms that lie beneath a neighbour: 3. Atoms other than H, N, O, S and halogens that lie over 1.2 Å from the starting places that they best match: 2 Ga (up to 6.7 Å; 2 lifted by over 1.5 Å, and at most 5.8). New bonds among the surface's own atoms: 2 Ga–N.", "reaction_energies_eV (negative is downhill)": [{"reaction": "N(surface) + 3 HBr(g) → 3 Br(surface) + NH₃(g)", "mean_from_the_starting_surface": {"r²SCAN+rVV10": -3.62, "RPBE": -2.56, "rev-vdW-DF2": -3.31, "HSE06": -3.14}, "methods_on_its_sign": "they agree", "mean_from_3_to_4_in_the_cell": {"r²SCAN+rVV10": -2.47, "RPBE": -2.13, "rev-vdW-DF2": -2.35, "HSE06": -2.31}}, {"reaction": "N(surface) + 3/2 Br₂(g) → 3 Br(surface) + 1/2 N₂(g)", "mean_from_the_starting_surface": {"r²SCAN+rVV10": -4.2, "RPBE": -3.18, "rev-vdW-DF2": -3.8, "HSE06": -3.66}, "methods_on_its_sign": "they agree"}], "taking_off_an_atom": {"about": "The energy to take one atom of the surface into the gas, alone or with ligands from within 5 Å. PET-MAD-S ranked up to 12 unlike atoms that have enough within that reach, mostly with only their own and the nearest others, and DFT relaxed what the easiest of those left behind. That had no further search, so each value is an upper bound on its reaction's energy in this cell. A lone atom was taken from a modified site. Bonds and moves are net changes, since a like atom can drop into the hole. Only these products were tried.", "from_this_surface": [{"leaves_as": "GaBr₃(g)", "its_unpaired_electrons_in_r²SCAN+rVV10": 0, "energy_eV": {"r²SCAN+rVV10": 0.84, "RPBE": -0.16, "rev-vdW-DF2": 0.67, "HSE06": 0.29}, "methods_on_the_sign": "they disagree, though the two with dispersion agree", "bonds_cut": {"Ga–Br": 2}, "net_bonds_gained_by_the_rest": {"Ga–Br": 1}, "its_ligands": "It had 3 of its 3 ligands already.", "atoms_tried": 1, "largest_move_of_the_rest_Å": 0.54}]}, "the_modified_layer": {"about": "All in r²SCAN+rVV10, as means over each group. For the surface's own atoms, two numbers are the values before and after the modification. Bonds are judged by distance. A back bond joins two of the starting surface's atoms, other than H and terminal groups, and counts as broken once it's 25% longer or another atom has gone into it. ICOHP (more negative for a stronger covalent bond, and not a bond energy) and the bond order ICOBI come from our DFT code's own, still provisional projection, and compare only between bonds of the same elements. Bader's charges are left out where their basins are in doubt. Löwdin's depend on the projection, and show only trends.", "added_atoms": [{"atoms": "5 Br, bonded to 2 Ga", "height_over_those_Å": 1.37, "Bader_charge_e": -0.51, "Löwdin_charge_e": -0.01, "Br–Ga": {"length_Å": 2.501, "range_Å": [2.31, 2.75], "ICOHP_eV": -4.12, "ICOBI": 0.57}}, {"atoms": "4 Br, bonded to 1 Ga", "height_over_those_Å": 1.65, "Bader_charge_e": -0.5, "Löwdin_charge_e": -0.18, "Br–Ga": {"length_Å": 2.287, "range_Å": [2.26, 2.33], "ICOHP_eV": -6.59, "ICOBI": 0.96}}, {"atoms": "3 Br, bonded to 2 Ga, with at least one of those over 0.6 Å above it", "height_over_those_Å": 0.27, "Bader_charge_e": -0.48, "Löwdin_charge_e": -0.01, "Br–Ga": {"length_Å": 2.475, "range_Å": [2.42, 2.58], "ICOHP_eV": -4.16, "ICOBI": 0.59}}], "lowest_and_highest_added_atom_over_the_starting_top_Å": [-0.57, 6.94], "mean_distance_to_the_nearest_like_added_atom_Å": {"Br": 3.5}, "the_surface's_atoms": [{"atoms": "8 Ga, bonded to 1 Br of the added atoms", "rise_Å": -0.01, "Bader_charge_e": [1.63, 1.6], "change_of_Löwdin_charge_e": -0.11, "back_bonds_an_atom": {"before": 3.6, "kept": 2.9, "lost_in_the_exchange": 0.8}, "kept_back_bonds": {"to": "N", "length_Å": [1.922, 1.904], "ICOHP_eV": [-5.94, -6.08], "ICOBI": [0.71, 0.725]}}, {"atoms": "2 Ga, bonded to 2 Br of the added atoms", "rise_Å": 0.56, "Bader_charge_e": [1.55, 1.58], "change_of_Löwdin_charge_e": -0.22, "back_bonds_an_atom": {"before": 3.0, "kept": 2.0, "lost_in_the_exchange": 1.0, "new": {"N": 0.5}}, "kept_back_bonds": {"to": "N", "length_Å": [1.874, 1.941], "ICOHP_eV": [-6.55, -5.47], "ICOBI": [0.823, 0.669]}}, {"atoms": "2 lifted Ga, bonded to 4 Br of the added atoms", "rise_Å": 4.35, "Bader_charge_e": [1.62, 1.45], "change_of_Löwdin_charge_e": -0.35, "back_bonds_an_atom": {"before": 3.5, "kept": 0.0, "broken": 1.0, "lost_in_the_exchange": 2.5, "new": {"N": 0.5}}}], "broken_back_bonds_in_the_cell": 2}, "levels_eV": {"about": "The edges are the highest filled and lowest empty levels on the mesh, from the vacuum over the top face. The whole slab's are often states of its untreated back, so the upper half's take only levels with a third or more of their weight above about the starting slab's middle, and can jump by 1 eV or more as a level crosses that share. They are a thin slab's, which may be surface states, and aren't the bulk's ionisation energy or electron affinity.", "edges": {"r²SCAN+rVV10": {"before": {"whole_slab": [-5.87, -3.91], "upper_half": [-5.87, -3.91]}, "after": {"whole_slab": [-6.59, -4.73], "upper_half": [-6.59, -4.73]}}, "HSE06": {"before": {"whole_slab": [-6.27, -3.46], "upper_half": [-6.27, -3.46]}, "after": {"whole_slab": [-7.14, -4.43], "upper_half": [-7.14, -4.43]}}}, "rise_of_the_vacuum_level_over_the_held_atoms'_potential": {"r²SCAN+rVV10": 0.94, "RPBE": 0.98, "rev-vdW-DF2": 0.81, "HSE06": 1.09}}, "other_structures": {"others_that_r²SCAN+rVV10_relaxed_to_within_0.01_to_0.2_eV_a_cell": 3, "some_with_other_sites_or_bonds (which needn't be the next lowest)": [{"r²SCAN+rVV10_energy_above_this_one_eV_a_cell": 0.1, "added_atoms": "5 Br bonded to 1 Ga; 5 Br bonded to 2 Ga; 2 Br bonded to 2 Ga, with at least one of those over 0.6 Å above it. Broken bonds of the surface's own: 2. New ones: 1."}, {"r²SCAN+rVV10_energy_above_this_one_eV_a_cell": 0.11, "added_atoms": "4 Br bonded to 1 Ga; 4 Br bonded to 2 Ga; 3 Br bonded to 2 Ga, with at least one of those over 0.6 Å above it; 1 Br bonded to 1 Ga, with at least one of those over 0.6 Å above it. Broken bonds of the surface's own: 2. New ones: 2."}, {"r²SCAN+rVV10_energy_above_this_one_eV_a_cell": 0.19, "added_atoms": "6 Br bonded to 2 Ga; 5 Br bonded to 1 Ga; 1 Br bonded to 2 Ga, with at least one of those over 0.6 Å above it. Broken bonds of the surface's own: 2. New ones: 2."}]}, "structure": {"about": "Relaxed in r²SCAN+rVV10, in Cartesian Å, and without its 48 deepest atoms.", "cell": [[10.845, 0.0, 0.0], [-4.937, 9.095, 0.0], [0.0, 0.0, 29.0]], "added": ["Br -1.74 6.00 18.07", "Br 0.32 2.68 17.42", "Br 0.59 5.70 15.03", "Br 8.38 3.80 15.00", "Br 0.53 9.08 13.72", "Br 4.00 4.05 13.62", "Br -2.37 6.84 13.40", "Br 0.39 2.55 13.40", "Br 5.04 7.69 12.25", "Br 7.17 3.35 11.88", "Br 2.05 6.20 11.85", "Br 7.30 0.20 10.56"], "others": ["Ga -0.81 4.49 16.67", "Ga -0.87 4.83 13.24", "Ga 5.02 0.20 11.48", "Ga 3.31 3.88 11.40", "N -0.75 4.74 11.29", "Ga -2.44 7.66 11.09", "N 1.68 0.19 11.08", "Ga 0.16 3.00 11.06", "Ga 5.79 5.87 11.04", "N 4.30 1.88 11.03", "N -0.65 7.83 10.36", "Ga 0.27 6.13 10.32", "N 1.88 3.23 10.28", "Ga -2.35 4.60 10.24", "N 7.44 6.22 10.21", "N 4.67 4.66 10.21", "Ga 0.06 0.18 10.20", "N -0.90 1.76 10.18", "Ga 2.68 1.45 10.16", "Ga 5.50 2.91 10.08", "N 0.61 5.53 8.50", "Ga 1.57 3.82 8.44", "N -2.16 3.99 8.44", "Ga -0.91 8.36 8.43", "Ga 9.62 2.26 8.41", "N 6.18 8.52 8.41", "Ga 4.29 5.36 8.38", "N 3.42 7.00 8.36", "Ga 7.12 6.84 8.36", "N 3.08 0.95 8.32", "N 5.93 2.45 8.32", "Ga 6.84 0.75 8.26", "Ga 1.76 6.83 7.55", "Ga 4.47 8.30 7.52", "N -2.00 7.03 7.50", "Ga -1.06 5.32 7.50", "N 0.77 8.52 7.49", "N 3.25 3.98 7.49", "N 6.04 5.50 7.48", "Ga 6.99 3.83 7.48", "N 0.47 2.51 7.48", "Ga 1.36 0.77 7.47", "Ga 4.15 2.28 7.46", "N 8.54 0.96 7.45"]}, "run_times": ["r²SCAN+rVV10 relaxation of the starting surface in our DFT code, with other functionals' single points (96 atoms): 776 s on 16 vCPUs (AMD EPYC).", "r²SCAN+rVV10 relaxations of a gas in our DFT code, with other functionals' single points, 5 runs (2 to 4 atoms): 56 to 321 s each on 8 vCPUs (AMD EPYC, Intel Xeon).", "relaxations with the treatment undone, on the learned potential PET-MAD-S (1.6): 167 s on 16 vCPUs (AMD EPYC 9755).", "HSE06 single points in our DFT code, from r²SCAN+rVV10's states, 2 runs (96 to 104 atoms): 29 to 62 s each on one H100.", "basin hopping on the learned potentials PET-MAD-XS and PET-MAD-S (1.6), 3 runs (104 atoms): 1,315 to 4,082 s each on 16 vCPUs (AMD EPYC, Intel Xeon).", "random changes to structures, with no calculation, 4 runs: 6 to 7 s each on 4 vCPUs (AMD EPYC 9755, Intel Xeon).", "relaxations with a learned potential, and not DFT, 6 runs (104 atoms): 1 to 44 s each on one shared H100.", "r²SCAN+rVV10 relaxations of a coverage's candidates in our DFT code, with other functionals' single points, 3 runs (104 atoms): 783 to 4,303 s each on 16 vCPUs (AMD EPYC, AMD EPYC 9755, Intel Xeon).", "r²SCAN+rVV10 relaxations of the surfaces that products leave behind, in our DFT code, with other functionals' single points (100 atoms): 677 s on 16 vCPUs (AMD EPYC 9755)."]}